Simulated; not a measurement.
{"material": "amorphous Hf₀.₅Ti₀.₅O₁.₂₂N₀.₅₂ on Si", "family": "amorphous insulators on silicon, germanium and other cubic channels", "design": {"channel": "Si", "host": "Hf", "guest": "Ti", "share": 0.5, "nitrogen": 0.3}, "what": "one periodic stack of amorphous Hf₀.₅Ti₀.₅O₁.₂₂N₀.₅₂ and Si(001), with two interfaces", "formula": "Hf21Ti21N26O61Si88", "method": "A stack is periodic, with two abrupt interfaces on Si(001), and has no native oxide, interlayer, hydrogen or fixed charge. The insulator has just enough extra anions to take the electrons of the faces' cut bonds. The insulator was melted and quenched between the faces by the learned potential PET-MAD, with every mass set to 25 u, under restraints that keep the channel whole, its back bonds free of anions, the anions apart and the film unpolarised. Then r²SCAN relaxed it for up to about eight steps at one k-point, with the channel's inner planes held, and lined up the two sides by the potentials at their atoms. The insulator's edges are medians over 6 cells of the glass alone, which PET-MAD quenched and r²SCAN relaxed. They are from PBE0 with 1/ε∞ of exact exchange, in one snapshot of PET-MAD's zero-point and 300 K vibrations. The channel's edges are HSE06's at r²SCAN's lattice, with the valence edge raised as spin–orbit coupling raises r²SCAN's. The code is our DFT code, but for the channel's lattice and spin–orbit shift and the glass's ε∞, which are VASP's.", "check_against_measurements": {"summary": "This method failed its check, against internal photoemission from one group on 12 channels and photoemission from seven groups on silicon. Between channels, a change in the insulator's conduction edge over the channel's valence edge was 0.68 eV off (root mean square), where 0.5 was allowed and predicting no change gives 0.70. A change of insulator was 0.69 eV off for electrons, against 0.64, and 0.87 for holes, against 0.92. Without silica, both were about twice as far off as predicting no change. Against internal photoemission, the conduction edges of insulators other than silica lay 0.5 eV too low on silicon, on average, and 0.5 eV too high on germanium. Barriers for holes were 0.7 eV too high on average, and Al₂O₃'s and HfO₂'s on silicon 0.9 to 2.3 eV too high. Nine of the alloy channels weren't compared, SiGe among them. The channel's gap, which the barrier for electrons subtracts, is unchecked, as are the density, the permittivity and the bonds.", "properties": {}}, "caveats": ["The potential feels no long-range field, and it sets where the ions near the interface end up, and so the interface's dipole. Melting eight pairs again in r²SCAN moved their mean barriers by up to 0.7 eV, and the standard errors leave that out.", "A stack has a gap if r²SCAN gives it over 0.3 eV at its one k-point. The others are averaged in, and the mean is unsound if they are the majority.", "By our own rule, a cell is partly crystallised if its cations' strongest Bragg peak is over half a perfect crystal's. Glassy ones have 0.15 to 0.4 of it, and some lie between.", "The hybrid's gaps of these glasses can miss those of real films by about 2 eV either way. Silica's is 9.9 eV against a measured 8.9 (Afanas'ev and Stesmans, 2000)."], "against_photoemission": "This very pair wasn't compared. In the check's Al₂Hf₂O₇ on Si, the insulator's conduction edge over the channel's valence edge is 0.76 eV below one group's measured value, and the barrier for holes is 1.77 eV above one group's measured value. In the check's HfO₂ on Si, the insulator's conduction edge over the channel's valence edge is 0.65 eV below the median of 3 series of measurements (whose values span 0.1 eV), and the barrier for holes is 1.12 eV above the median of 6 series of measurements (whose values span 0.6 eV). In the check's Hf₀.₇Si₀.₃O₂ on Si, the insulator's conduction edge over the channel's valence edge is 0.37 eV below the median of 2 series of measurements (whose values span 0.5 eV), and the barrier for holes is 1.20 eV above the median of 2 series of measurements (whose values span 0.6 eV). In the check's Hf₀.₉Si₀.₁O₂ on Si, the insulator's conduction edge over the channel's valence edge is 0.25 eV below one group's measured value, and the barrier for holes is 0.63 eV above one group's measured value. In the check's TiO₂ on Si, the barrier for holes is 1.13 eV above one group's measured value. Nitrogen moves the valence edge, and this design may miss by another amount.", "this_stack": {"electron_barrier_ev": 0.11, "hole_barrier_ev": 2.216, "r2scan_gap_at_one_k_point_ev": 0.408}, "mean_of_all_stacks": {"electron_barrier_ev": null, "hole_barrier_ev": null, "percent_with_a_gap": 40.0}, "partly_crystallised": false, "strongest_bragg_peak_of_the_cations": 0.369, "mean_atom_of_the_channel_faces": {"bonds_to_insulator_anions": 2.0, "bonds_to_insulator_cations": 0.062, "bonds_along_the_face": 0.0, "share_with_under_four_bonds": 0.0}, "largest_force_left_ev_angstrom": 0.104, "quench_ps": 14.1, "structure_from_learned_potential": {"lattice_angstrom": [[10.88, 0.0, 0.0], [0.0, 10.88, 0.0], [0.0, 0.0, 29.04]], "sites_fractional": [["Si", 0.0229, 0.0283, 0.4808], ["Si", 0.2318, 0.2326, 0.4654], ["Si", 0.9712, 0.4894, 0.4789], ["Si", 0.2786, 0.7603, 0.4808], ["Si", 0.475, 0.9738, 0.4618], ["Si", 0.7734, 0.2641, 0.4723], ["Si", 0.5388, 0.5235, 0.4647], ["Si", 0.7394, 0.7343, 0.4588], ["Si", 0.117, 0.3825, 0.4264], ["Si", 0.3694, 0.1219, 0.4187], ["Si", 0.1219, 0.869, 0.4328], ["Si", 0.3757, 0.6238, 0.4259], ["Si", 0.633, 0.3676, 0.422], ["Si", 0.8802, 0.1203, 0.4263], ["Si", 0.6193, 0.8701, 0.4165], ["Si", 0.8791, 0.6144, 0.4199], ["Si", 0.999, 0.2512, 0.3772], ["Si", 0.2415, 0.9908, 0.3766], ["Si", 0.0029, 0.7512, 0.378], ["Si", 0.2483, 0.4987, 0.3779], ["Si", 0.4993, 0.2492, 0.3752], ["Si", 0.7524, 0.0016, 0.376], ["Si", 0.4934, 0.7441, 0.3733], ["Si", 0.7503, 0.4962, 0.3736], ["Si", 0.125, 0.125, 0.3278], ["Si", 0.375, 0.375, 0.3278], ["Si", 0.125, 0.625, 0.3278], ["Si", 0.375, 0.875, 0.3278], ["Si", 0.625, 0.125, 0.3278], ["Si", 0.875, 0.375, 0.3278], ["Si", 0.625, 0.625, 0.3278], ["Si", 0.875, 0.875, 0.3278], ["Si", 0.0, 0.0, 0.281], ["Si", 0.25, 0.25, 0.281], ["Si", 0.0, 0.5, 0.281], ["Si", 0.25, 0.75, 0.281], ["Si", 0.5, 0.0, 0.281], ["Si", 0.75, 0.25, 0.281], ["Si", 0.5, 0.5, 0.281], ["Si", 0.75, 0.75, 0.281], ["Si", 0.125, 0.375, 0.2342], ["Si", 0.375, 0.125, 0.2342], ["Si", 0.125, 0.875, 0.2342], ["Si", 0.375, 0.625, 0.2342], ["Si", 0.625, 0.375, 0.2342], ["Si", 0.875, 0.125, 0.2342], ["Si", 0.625, 0.875, 0.2342], ["Si", 0.875, 0.625, 0.2342], ["Si", 0.0, 0.25, 0.1873], ["Si", 0.25, 0.0, 0.1873], ["Si", 0.0, 0.75, 0.1873], ["Si", 0.25, 0.5, 0.1873], ["Si", 0.5, 0.25, 0.1873], ["Si", 0.75, 0.0, 0.1873], ["Si", 0.5, 0.75, 0.1873], ["Si", 0.75, 0.5, 0.1873], ["Si", 0.125, 0.125, 0.1405], ["Si", 0.375, 0.375, 0.1405], ["Si", 0.125, 0.625, 0.1405], ["Si", 0.375, 0.875, 0.1405], ["Si", 0.625, 0.125, 0.1405], ["Si", 0.875, 0.375, 0.1405], ["Si", 0.625, 0.625, 0.1405], ["Si", 0.875, 0.875, 0.1405], ["Si", 0.9914, 0.0059, 0.0915], ["Si", 0.2428, 0.2562, 0.0944], ["Si", 0.9992, 0.5025, 0.0897], ["Si", 0.2446, 0.7513, 0.0918], ["Si", 0.4962, 0.0013, 0.0946], ["Si", 0.7504, 0.253, 0.0925], ["Si", 0.503, 0.497, 0.0961], ["Si", 0.7473, 0.756, 0.0904], ["Si", 0.1244, 0.3731, 0.0415], ["Si", 0.3689, 0.1288, 0.0512], ["Si", 0.1157, 0.8818, 0.0446], ["Si", 0.3728, 0.6112, 0.0508], ["Si", 0.6257, 0.3788, 0.0468], ["Si", 0.865, 0.1326, 0.0404], ["Si", 0.6113, 0.8822, 0.0432], ["Si", 0.8729, 0.631, 0.042], ["Si", 0.0141, 0.2343, 0.9918], ["Si", 0.2275, 0.032, 0.0021], ["Si", 0.993, 0.762, 0.9931], ["Si", 0.3003, 0.4505, 1.0], ["Si", 0.4911, 0.2527, 0.0046], ["Si", 0.6995, 0.0405, 0.9958], ["Si", 0.4962, 0.7287, 0.0033], ["Si", 0.7189, 0.5288, 0.9974], ["Ti", 0.5189, 0.2115, 0.6495], ["O", 0.6714, 0.8781, 0.6689], ["Ti", 0.9492, 0.2985, 0.7767], ["O", 0.1697, 0.3705, 0.8808], ["Ti", 0.2529, 0.4327, 0.6448], ["N", 0.4116, 0.8713, 0.7097], ["N", 0.6401, 0.6403, 0.6846], ["O", 0.7185, 0.0049, 0.8562], ["O", 0.1904, 0.8479, 0.7808], ["N", 0.2168, 0.1076, 0.8584], ["O", 0.0783, 0.6619, 0.818], ["O", 0.8712, 0.3744, 0.4849], ["Hf", 0.4911, 0.5616, 0.8127], ["O", 0.7955, 0.2068, 0.7799], ["O", 0.7598, 0.464, 0.5792], ["Ti", 0.2477, 0.7334, 0.8284], ["Ti", 0.5323, 0.4928, 0.6881], ["Hf", 0.6021, 0.1153, 0.9001], ["O", 0.2768, 0.7129, 0.5343], ["Hf", 0.3591, 0.4088, 0.8996], ["N", 0.7154, 0.7204, 0.5804], ["N", 0.4784, 0.9823, 0.8757], ["O", 0.8453, 0.4293, 0.757], ["O", 0.9978, 0.0387, 0.7799], ["O", 0.0089, 0.2334, 0.7222], ["Hf", 0.841, 0.3646, 0.9001], ["O", 0.5266, 0.2018, 0.783], ["Hf", 0.8477, 0.8629, 0.5599], ["O", 0.3179, 0.5965, 0.7757], ["O", 0.1217, 0.1287, 0.984], ["O", 0.5126, 0.4749, 0.518], ["N", 0.3135, 0.468, 0.5862], ["Ti", 0.3868, 0.2012, 0.8216], ["Hf", 0.6909, 0.7724, 0.7344], ["O", 0.8918, 0.6264, 0.6454], ["O", 0.3664, 0.5847, 0.6715], ["Ti", 0.0478, 0.005, 0.5959], ["N", 0.9411, 0.0927, 0.6471], ["O", 0.1343, 0.1312, 0.4848], ["N", 0.2509, 0.2316, 0.7743], ["Hf", 0.8065, 0.0179, 0.7917], ["N", 0.7525, 0.4864, 0.9418], ["O", 0.5854, 0.1482, 0.9754], ["N", 0.6088, 0.6372, 0.9814], ["Hf", 0.1859, 0.041, 0.7898], ["N", 0.3968, 0.3442, 0.9724], ["O", 0.1067, 0.6968, 0.9663], ["Ti", 0.9982, 0.2645, 0.6536], ["N", 0.9964, 0.5518, 0.5305], ["O", 0.9094, 0.825, 0.9531], ["N", 0.6768, 0.4005, 0.6922], ["Hf", 0.9623, 0.505, 0.5943], ["O", 0.7295, 0.0044, 0.9418], ["Hf", 0.0079, 0.7712, 0.7687], ["O", 0.6195, 0.1299, 0.6974], ["O", 0.9734, 0.0349, 0.8906], ["Ti", 0.8094, 0.5275, 0.693], ["O", 0.2706, 0.5196, 0.9508], ["Ti", 0.7842, 0.295, 0.5782], ["Ti", 0.2374, 0.2116, 0.7061], ["Hf", 0.6049, 0.0969, 0.5628], ["O", 0.4989, 0.4547, 0.7483], ["O", 0.1174, 0.6688, 0.7219], ["O", 0.9518, 0.3106, 0.5877], ["O", 0.4252, 0.7427, 0.8299], ["Ti", 0.987, 0.0352, 0.7085], ["O", 0.3854, 0.1326, 0.6887], ["O", 0.447, 0.2368, 0.8838], ["Hf", 0.7947, 0.5674, 0.804], ["N", 0.6376, 0.6797, 0.795], ["O", 0.2466, 0.4006, 0.7127], ["N", 0.9112, 0.5037, 0.857], ["N", 0.1668, 0.2782, 0.6471], ["Hf", 0.4951, 0.0207, 0.7398], ["O", 0.9704, 0.2521, 0.8399], ["Hf", 0.2564, 0.7006, 0.9298], ["O", 0.4551, 0.8133, 0.6089], ["Ti", 0.3119, 0.9847, 0.8922], ["O", 0.406, 0.7646, 0.9604], ["O", 0.0886, 0.4244, 0.7902], ["O", 0.1732, 0.0552, 0.7163], ["Ti", 0.0597, 0.1804, 0.8857], ["O", 0.8853, 0.8534, 0.8218], ["O", 0.3093, 0.291, 0.508], ["Hf", 0.8481, 0.9029, 0.8954], ["O", 0.6922, 0.7633, 0.8882], ["Hf", 0.2986, 0.7158, 0.7143], ["O", 0.9191, 0.4108, 0.6657], ["O", 0.814, 0.8156, 0.4953], ["Hf", 0.6545, 0.325, 0.7584], ["N", 0.7244, 0.2189, 0.5263], ["O", 0.502, 0.258, 0.5807], ["O", 0.5242, 0.5938, 0.6004], ["Hf", 0.0529, 0.7313, 0.6572], ["O", 0.1241, 0.5568, 0.6293], ["N", 0.852, 0.6706, 0.744], ["Ti", 0.61, 0.749, 0.6305], ["O", 0.242, 0.5902, 0.8707], ["N", 0.2312, 0.8338, 0.879], ["Hf", 0.5802, 0.8482, 0.8387], ["Hf", 0.3306, 0.6658, 0.5986], ["O", 0.5387, 0.0257, 0.508], ["O", 0.3759, 0.8744, 0.4809], ["Ti", 0.6355, 0.6078, 0.9173], ["Ti", 0.4036, 0.3684, 0.5498], ["O", 0.4942, 0.0551, 0.619], ["O", 0.3748, 0.3891, 0.8237], ["N", 0.633, 0.9293, 0.7751], ["N", 0.9876, 0.8488, 0.6067], ["N", 0.9746, 0.0017, 0.5353], ["Ti", 0.6465, 0.5817, 0.5577], ["O", 0.21, 0.0151, 0.609], ["O", 0.7335, 0.9828, 0.59], ["N", 0.8197, 0.9992, 0.7197], ["O", 0.3728, 0.0307, 0.7907], ["N", 0.2374, 0.7783, 0.6471], ["Ti", 0.2552, 0.4125, 0.7736], ["Ti", 0.7499, 0.0386, 0.6625], ["O", 0.711, 0.2496, 0.8832], ["O", 0.0161, 0.8672, 0.7054], ["O", 0.6995, 0.2013, 0.6219], ["O", 0.644, 0.6297, 0.4872], ["N", 0.5022, 0.5364, 0.8862], ["Ti", 0.0831, 0.498, 0.8496], ["Hf", 0.3497, 0.941, 0.6449], ["O", 0.6592, 0.4408, 0.8126], ["O", 0.4366, 0.3569, 0.6592], ["O", 0.297, 0.9948, 0.9549], ["N", 0.9731, 0.2723, 0.9372]]}, "structure_after_r2scan": {"lattice_angstrom": [[10.88, 0.0, 0.0], [0.0, 10.88, 0.0], [0.0, 0.0, 29.04]], "sites_fractional": [["Si", 0.0296, 0.0292, 0.4788], ["Si", 0.2359, 0.2334, 0.4644], ["Si", 0.9752, 0.4919, 0.4772], ["Si", 0.2856, 0.7617, 0.4798], ["Si", 0.478, 0.9751, 0.4604], ["Si", 0.7781, 0.2674, 0.4711], ["Si", 0.5422, 0.5249, 0.4642], ["Si", 0.7416, 0.7368, 0.4573], ["Si", 0.1206, 0.3839, 0.4266], ["Si", 0.372, 0.1229, 0.4181], ["Si", 0.1265, 0.8688, 0.4329], ["Si", 0.3793, 0.6249, 0.4256], ["Si", 0.6346, 0.369, 0.4217], ["Si", 0.8834, 0.1212, 0.4263], ["Si", 0.6211, 0.8717, 0.4157], ["Si", 0.8813, 0.6166, 0.4194], ["Si", 0.0011, 0.2528, 0.3768], ["Si", 0.2433, 0.9915, 0.3762], ["Si", 0.0051, 0.753, 0.3774], ["Si", 0.2503, 0.4998, 0.3773], ["Si", 0.5008, 0.2503, 0.3747], ["Si", 0.7546, 0.0034, 0.3756], ["Si", 0.4952, 0.7453, 0.3727], ["Si", 0.7519, 0.4978, 0.3732], ["Si", 0.125, 0.125, 0.3278], ["Si", 0.375, 0.375, 0.3278], ["Si", 0.125, 0.625, 0.3278], ["Si", 0.375, 0.875, 0.3278], ["Si", 0.625, 0.125, 0.3278], ["Si", 0.875, 0.375, 0.3278], ["Si", 0.625, 0.625, 0.3278], ["Si", 0.875, 0.875, 0.3278], ["Si", 0.0, 0.0, 0.281], ["Si", 0.25, 0.25, 0.281], ["Si", 0.0, 0.5, 0.281], ["Si", 0.25, 0.75, 0.281], ["Si", 0.5, 0.0, 0.281], ["Si", 0.75, 0.25, 0.281], ["Si", 0.5, 0.5, 0.281], ["Si", 0.75, 0.75, 0.281], ["Si", 0.125, 0.375, 0.2342], ["Si", 0.375, 0.125, 0.2342], ["Si", 0.125, 0.875, 0.2342], ["Si", 0.375, 0.625, 0.2342], ["Si", 0.625, 0.375, 0.2342], ["Si", 0.875, 0.125, 0.2342], ["Si", 0.625, 0.875, 0.2342], ["Si", 0.875, 0.625, 0.2342], ["Si", 0.0, 0.25, 0.1873], ["Si", 0.25, 0.0, 0.1873], ["Si", 0.0, 0.75, 0.1873], ["Si", 0.25, 0.5, 0.1873], ["Si", 0.5, 0.25, 0.1873], ["Si", 0.75, 0.0, 0.1873], ["Si", 0.5, 0.75, 0.1873], ["Si", 0.75, 0.5, 0.1873], ["Si", 0.125, 0.125, 0.1405], ["Si", 0.375, 0.375, 0.1405], ["Si", 0.125, 0.625, 0.1405], ["Si", 0.375, 0.875, 0.1405], ["Si", 0.625, 0.125, 0.1405], ["Si", 0.875, 0.375, 0.1405], ["Si", 0.625, 0.625, 0.1405], ["Si", 0.875, 0.875, 0.1405], ["Si", 0.9929, 0.005, 0.0915], ["Si", 0.244, 0.2552, 0.0942], ["Si", 0.0015, 0.5009, 0.0899], ["Si", 0.2452, 0.7504, 0.0922], ["Si", 0.497, 0.0006, 0.0947], ["Si", 0.7523, 0.2518, 0.0927], ["Si", 0.5031, 0.4972, 0.096], ["Si", 0.7488, 0.7556, 0.0906], ["Si", 0.1269, 0.3723, 0.0404], ["Si", 0.3711, 0.1283, 0.0511], ["Si", 0.1194, 0.882, 0.0447], ["Si", 0.3725, 0.612, 0.0503], ["Si", 0.6282, 0.3785, 0.0473], ["Si", 0.8684, 0.1324, 0.0398], ["Si", 0.6124, 0.8816, 0.0431], ["Si", 0.8773, 0.6309, 0.0426], ["Si", 0.0194, 0.2311, 0.9903], ["Si", 0.2309, 0.031, 0.0022], ["Si", 0.9987, 0.7612, 0.9941], ["Si", 0.3029, 0.4504, 0.9996], ["Si", 0.495, 0.2521, 0.0054], ["Si", 0.7029, 0.039, 0.9964], ["Si", 0.4987, 0.7282, 0.0034], ["Si", 0.7237, 0.5287, 0.9993], ["Ti", 0.5273, 0.2083, 0.6475], ["O", 0.6853, 0.8787, 0.6672], ["Ti", 0.9615, 0.3074, 0.7769], ["O", 0.1795, 0.3723, 0.8786], ["Ti", 0.262, 0.4393, 0.6459], ["N", 0.4238, 0.8727, 0.7091], ["N", 0.6474, 0.6405, 0.6832], ["O", 0.7268, 0.0044, 0.8564], ["O", 0.208, 0.8468, 0.7786], ["N", 0.2301, 0.1045, 0.8596], ["O", 0.0824, 0.6664, 0.8171], ["O", 0.8746, 0.3779, 0.4838], ["Hf", 0.5001, 0.5647, 0.8136], ["O", 0.8073, 0.211, 0.7822], ["O", 0.7667, 0.4624, 0.5796], ["Ti", 0.2572, 0.7338, 0.8282], ["Ti", 0.5447, 0.49, 0.6895], ["Hf", 0.6118, 0.1158, 0.9007], ["O", 0.2856, 0.7104, 0.5333], ["Hf", 0.3667, 0.4065, 0.9002], ["N", 0.7264, 0.7194, 0.5795], ["N", 0.4879, 0.986, 0.8744], ["O", 0.8554, 0.4401, 0.759], ["O", 0.0083, 0.993, 0.7792], ["O", 0.012, 0.2309, 0.7244], ["Hf", 0.845, 0.3681, 0.9024], ["O", 0.5396, 0.2021, 0.784], ["Hf", 0.8579, 0.8629, 0.5579], ["O", 0.3285, 0.5976, 0.7758], ["O", 0.1263, 0.1251, 0.9808], ["O", 0.5175, 0.4738, 0.5174], ["N", 0.3251, 0.4654, 0.5875], ["Ti", 0.4012, 0.198, 0.8229], ["Hf", 0.6968, 0.774, 0.733], ["O", 0.9008, 0.6267, 0.6446], ["O", 0.3731, 0.5829, 0.6714], ["Ti", 0.0591, 0.0047, 0.5941], ["N", 0.9532, 0.0934, 0.6461], ["O", 0.1394, 0.1328, 0.4849], ["N", 0.2644, 0.2307, 0.7755], ["Hf", 0.8166, 0.0206, 0.7927], ["N", 0.7567, 0.4891, 0.9427], ["O", 0.5911, 0.1482, 0.976], ["N", 0.6126, 0.6354, 0.9831], ["Hf", 0.1945, 0.0419, 0.7907], ["N", 0.4013, 0.3441, 0.9727], ["O", 0.1106, 0.6959, 0.9659], ["Ti", 0.0072, 0.267, 0.6538], ["N", 0.997, 0.5536, 0.5297], ["O", 0.9139, 0.8234, 0.9541], ["N", 0.691, 0.4035, 0.6959], ["Hf", 0.9691, 0.5062, 0.5932], ["O", 0.7347, 0.0024, 0.9424], ["Hf", 0.0189, 0.7858, 0.769], ["O", 0.6253, 0.1259, 0.6949], ["O", 0.981, 0.0267, 0.8885], ["Ti", 0.8213, 0.5312, 0.6941], ["O", 0.2743, 0.5179, 0.9498], ["Ti", 0.7927, 0.2939, 0.578], ["Ti", 0.2501, 0.213, 0.7064], ["Hf", 0.6136, 0.0953, 0.5604], ["O", 0.5094, 0.4535, 0.75], ["O", 0.1252, 0.6751, 0.7211], ["O", 0.961, 0.3126, 0.5885], ["O", 0.4355, 0.7447, 0.8305], ["Ti", 0.9966, 0.0332, 0.7064], ["O", 0.3928, 0.131, 0.6874], ["O", 0.4587, 0.2369, 0.8846], ["Hf", 0.809, 0.5835, 0.8054], ["N", 0.6445, 0.6842, 0.7936], ["O", 0.2659, 0.3969, 0.7133], ["N", 0.9238, 0.49, 0.8554], ["N", 0.1754, 0.2805, 0.649], ["Hf", 0.5047, 0.0221, 0.7399], ["O", 0.0074, 0.222, 0.8304], ["Hf", 0.2612, 0.6991, 0.9302], ["O", 0.4645, 0.8129, 0.6081], ["Ti", 0.3227, 0.9827, 0.8936], ["O", 0.4146, 0.7614, 0.9581], ["O", 0.1029, 0.4254, 0.7888], ["O", 0.1782, 0.06, 0.7178], ["Ti", 0.0694, 0.1707, 0.885], ["O", 0.8796, 0.8368, 0.8235], ["O", 0.3135, 0.293, 0.5073], ["Hf", 0.8522, 0.8976, 0.8962], ["O", 0.6975, 0.7583, 0.8882], ["Hf", 0.3062, 0.7181, 0.7149], ["O", 0.9299, 0.4122, 0.6676], ["O", 0.8159, 0.8174, 0.4942], ["Hf", 0.6672, 0.3336, 0.7631], ["N", 0.7325, 0.2213, 0.5257], ["O", 0.5118, 0.2575, 0.5794], ["O", 0.5342, 0.5972, 0.5981], ["Hf", 0.0623, 0.7312, 0.6559], ["O", 0.1343, 0.5568, 0.6277], ["N", 0.8591, 0.677, 0.7429], ["Ti", 0.6195, 0.7479, 0.6289], ["O", 0.2492, 0.5932, 0.87], ["N", 0.2402, 0.8338, 0.8787], ["Hf", 0.5913, 0.8491, 0.8379], ["Hf", 0.3399, 0.6665, 0.5977], ["O", 0.5473, 0.0305, 0.5052], ["O", 0.3807, 0.8779, 0.4823], ["Ti", 0.6373, 0.6085, 0.9192], ["Ti", 0.4107, 0.3665, 0.5491], ["O", 0.5005, 0.0548, 0.6163], ["O", 0.3892, 0.3882, 0.8246], ["N", 0.6452, 0.9338, 0.7748], ["N", 0.0003, 0.8484, 0.6043], ["N", 0.9823, 0.002, 0.534], ["Ti", 0.6562, 0.5818, 0.5562], ["O", 0.2206, 0.0164, 0.6081], ["O", 0.7428, 0.9826, 0.5873], ["N", 0.8281, 0.0123, 0.7196], ["O", 0.3801, 0.0302, 0.7901], ["N", 0.2481, 0.7786, 0.6466], ["Ti", 0.2715, 0.4077, 0.7744], ["Ti", 0.7577, 0.0392, 0.6622], ["O", 0.7231, 0.2484, 0.8827], ["O", 0.0196, 0.8673, 0.7017], ["O", 0.7084, 0.2004, 0.6214], ["O", 0.6479, 0.6312, 0.4862], ["N", 0.5066, 0.5378, 0.8871], ["Ti", 0.0941, 0.4992, 0.8483], ["Hf", 0.3601, 0.9406, 0.6441], ["O", 0.6733, 0.4537, 0.8153], ["O", 0.4539, 0.3556, 0.6592], ["O", 0.3054, 0.9905, 0.9562], ["N", 0.9791, 0.2685, 0.935]]}, "definitions": "The barrier for holes is the channel's valence edge less the insulator's, and that for electrons is the insulator's conduction edge less the channel's. By our own rule, the glass's valence edge passes over one filled level for every 20 anions, which in oxides usually puts it 0.2 to 0.7 eV under the highest, and with nitrogen can put it further. Its conduction edge passes over up to as many empty levels that are spread over fewer than ten atoms.", "notes_on_the_results": {"why_null": "Most of this design's stacks have no gap, so charge can cross their interfaces and pin the line-up. The mean barriers are left null, as are those of each stack with no gap."}, "run_times": ["r²SCAN and HSE06 on the channel's crystal in our DFT code (8 atoms): 26 s on 16 vCPUs (Intel Xeon).", "melt, quench and vibrations of the glass with PET-MAD, 6 runs (104 atoms): 1,940 to 2,462 s each on 4 vCPUs (AMD EPYC).", "r²SCAN relaxation of the glass in our DFT code, 6 runs (104 atoms): 212 to 543 s each on 16 vCPUs (AMD EPYC, Intel Xeon).", "levels of the glass in our DFT code, once with HSE06 and twice with dielectric-dependent PBE0, 6 runs (104 atoms): 396 to 839 s each on 16 vCPUs (AMD EPYC, Intel Xeon).", "melt and quench of the insulator on the channel with PET-MAD, 10 runs (217 atoms): 717 to 1,630 s each on 16 vCPUs (AMD EPYC, Intel Xeon).", "r²SCAN relaxation of the stack in our DFT code, 10 runs (217 atoms): 202 to 380 s each on 16 vCPUs (Intel Xeon)."]}